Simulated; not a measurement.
{"formula": "AgCrSnS3", "space_group": "Cmcm", "property": "refractive index and optical absorption", "method": {"name": "r²SCAN by independent particles, moved to HSE06's gap, without excitons, local fields, phonons or spin–orbit coupling", "program": "dft", "known_error": "We have no test on magnets, and in our tests on 54 other crystals with direct gaps over 1.2 eV, it missed the refractive index measured below the gap by 3% on average."}, "notes": ["In a magnet one shift for all transitions is crude, and those within an ion's own shell, which colour many such crystals, are missing.", "HSE06 can open a false gap in a magnetic chalcogenide, pnictide or intermetallic compound of V, Cr, Fe, Co or Ni that is really a metal, or make a real gap far too wide: in one of our tests three times the measured one.", "The onsets share the error of HSE06's gap. In our tests on 44 magnetic insulators of 3d metals, HSE06 missed the measured gap, mostly an edge of absorption, by 0.7 eV on average, and was usually too wide.", "Coordinates of k are in the reciprocal axes of the conventional cell.", "The remaining notes are on the crystal's structure and ground state.", "r²SCAN can choose the wrong magnetic order, or give one to a crystal that really has none."], "caution": "Some of these results are doubtful; see the notes after them.", "values": {"refractive_index_at_long_wavelengths": 3.2, "electronic_permittivity": 10.2, "refractive_index_at_589_nm": 3.29, "refractive_index_at_589_nm_by_polarisation": {"along a": 2.79, "along b": 3.58, "along c": 3.52}, "birefringence_at_long_wavelengths": 0.207, "birefringence_at_589_nm": 0.784, "abbe_number": null, "onset_of_direct_absorption_at_1_per_μm_eV": 1.38, "onset_above_band_gap_eV": 0.34, "onset_of_direct_absorption_at_10_per_μm_eV": 1.81, "direct_absorption_at_589_nm_per_μm": 15, "efficiency_of_an_ideal_solar_cell_0.5_μm_thick_by_direct_absorption_percent": 22.8}, "structure": {"cell": {"a": 3.58, "b": 14.704, "c": 9.624}, "sites": [["Ag", "4c", 0, 0.3169, 0.25], ["Cr", "4a", 0, 0, 0], ["Sn", "4c", 0, 0.6626, 0.25], ["S", "4c", 0, 0.0376, 0.25], ["S", "8f", 0, 0.3903, 0.0219]], "relaxed_in": "r²SCAN", "starting_structure": "a calculated one from the Open Quantum Materials Database"}, "ground_state": {"method": "r²SCAN", "program": "dft", "energy_above_hull_meV_per_atom": 54, "magnetic_order": "antiferromagnetic"}, "notes_on_the_results": {"notes": ["Every transition is moved up by 0.55 eV, which makes the least direct gap 1.38 eV, as in HSE06. The band gap in HSE06 is 1.04 eV, and without phonons nothing is absorbed between the two.", "The transition across r²SCAN's least direct gap, at a point near k = (0.52, 0.02, 0.5), is weak: its Kane energy 2|p|²/m is 0.62 eV, as a mean over polarisations (1.9 along a, 0.00 along b and 0.00 along c). The first transition at that point whose mean Kane energy is 1 eV or more lies 1.57 eV higher.", "Some polarisation reaches 1 per μm at 1.38 eV, and at 1.57 eV all of them do, a spread of 0.19 eV. By axis, it is first reached at 1.38 eV along a, 1.42 eV along b and 1.57 eV along c.", "Up to 8 eV, the mean ε₂, smoothed by 0.1 eV, has peaks of 9.3 at 2.9 eV, 11 at 3.7 eV and 11 at 5.2 eV.", "Light of 589 nm lies above the direct gap, so the index there is the real part of a complex one, which we haven't tested and which can change fast with the wavelength. The mean index rises by 0.0971 from 656 to 486 nm, for an Abbe number of 23.6, which doesn't count, since the crystal absorbs at or near those wavelengths.", "Sunlight (AM1.5G) offers 46.0 mA/cm² above the band gap of 1.04 eV, of which a film 500 nm thick on a mirror, with no reflection at its front, absorbs 33.4 by direct transitions. With only the radiative loss of a perfect absorber with that gap, a film's efficiency would be 22.8%. With so indirect a gap a real film also absorbs with a phonon's help, as silicon does, and could be far more efficient.", "The remaining notes are on the crystal's structure and ground state.", "In rougher runs, whose k-points may differ, another magnetic order lies only 3.5 meV per Cr above the one that is given, and has a gap in r²SCAN that is about 0.4 eV narrower.", "Without a U, the gap in r²SCAN of a compound with moments on an open d shell can be several times too narrow."]}, "run_times": {"this_property": ["HSE06 single point with band energies (12 atoms, 48 k-points, bands at 7 k-points, spin-polarised): 58 s on 16 vCPUs (AMD EPYC).", "PBEsol+U single point (12 atoms, 10 k-points, spin-polarised): 8 s on 4 vCPUs (AMD EPYC).", "HSE06 single point (12 atoms, 48 k-points, spin-polarised): 41 s on 16 vCPUs (AMD EPYC).", "r²SCAN single point with independent-particle optics (12 atoms, 192 k-points, 96-point k-mesh for the optics, 124 bands, k·p interpolation between the k-points, spin-polarised): 44 s on 16 vCPUs (AMD EPYC).", "r²SCAN single point with independent-particle optics (12 atoms, 192 k-points, 1 k-point for the optics, 28 empty bands, spin-polarised): 32 s on 16 vCPUs (AMD EPYC).", "Together these used 47 vCPU-minutes."]}}